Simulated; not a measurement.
{"property": "hyperfine couplings of a paramagnetic defect, as ESR and ENDOR would see them", "host": "zinc-blende InP", "formula": "InP", "defect": "Tc on a site of In", "symbol": "Tc_In", "charge": 1, "spin_S": "1/2", "method": "Every coupling is calculated by DFT, and not measured, in the plane-wave PAW program VASP 6.6.1 (a patched build), with the tensors as in Szász, Hornos, Marsman and Gali (Phys. Rev. B 88, 075202). Each is under its method's name: the screened hybrid HSE06; DD-PBE0, an unscreened hybrid with a share of 1/ε∞ = 0.103 of exact exchange (with ε∞ from r²SCAN in our DFT code); the meta-GGA r²SCAN; or the GGA PBEsol. With less exact exchange a trapped carrier tends to spread further. The cell has 216 sites, on r²SCAN's lattice from our DFT code, with one mean-value k-point, a cutoff of 400 eV and the PAW files In, P_GW and Tc_sv_GW. The starting structure and the spin came from an earlier search over sites, shapes and spins, in r²SCAN and HSE06 in our DFT code. HSE06 relaxed it at that spin, aiming at forces under 0.05 eV/Å. Each method was then made self-consistent at that one structure and spin, from HSE06's orbitals. To show the one k-point's error, which is probably smaller in the hybrids, PBEsol was also run on a 2×2×2 Monkhorst–Pack mesh. The contact term includes VASP's perturbative term for the core's polarisation at Tc, which VASP finds with a GGA's potential in every method. It leaves out the frozen core's polarisation at In and P. No quadrupole coupling is given for In, as the field gradient there depends too much on the PAW file or on spin–orbit coupling. The calculation is scalar-relativistic, with no spin–orbit coupling, and so has no g shift and no orbital term. It has no vibrations either. Nuclear spins, moments and abundances are from EasySpin's table, after Stone (IAEA INDC(NDS)-0658 and 0650).", "lab_check": "For transition-metal guests' own nuclei, the method missed its check against 28 measured couplings: HSE06's median error in a coupling's size was 39%, with 8 within 30%. DD-PBE0's was 39%, r²SCAN's 51% and PBEsol's 48%. Even the 16 d³ and d⁵ ions of V to Fe, which have little orbital moment, were all too small in size in HSE06, by 30 to 57%. The 5 d⁷ and d⁸ ions of Co, Ni and Cu, whose orbital term is left out, were all too large, by 15 to 216%. For nuclei other than transition-metal guests' own, the method passed its check against 73 measured couplings of 45 centres: HSE06's median error in a coupling's size was 7%, with 65 within 30%. DD-PBE0's was 7%, r²SCAN's 10% and PBEsol's 19%. HSE06's median error in 16 measured quadrupole couplings' sizes was 8%, and 58 of 71 centres had the point group of their source's model. Signs weren't checked, and many of the measured values were read from abstracts or from others' tables. Another 8 measured centres have no finished calculation.", "known_error": "In tests in HSE06 on a few centres, the largest coupling of the atom with the most spin changed by up to 7% in a cell twice as large (5 centres, in SiC, AlN, Si₃N₄ and HfO₂), by up to 3% with a higher cutoff and finer grids (9 centres), and by under 1% when relaxed further (10). In the first two of those tests, weaker couplings changed by up to 11% and 6%. All of those were at the Γ point. For five more centres in smaller cells of InGaZnO₄, In₂O₃ and ZnO, three of them at a mean-value point, the higher cutoff and finer grids changed none by over 4%. In narrower gaps the spin reaches further, and the errors are larger: for Se⁺ in Si, in PBEsol, 512 sites on a mesh changed the nearest Si's coupling by about 20%, and a weaker one by over a factor of two. Each PAW file was tested on a few small radicals or free ions, against all-electron X2C in PySCF in the same functional, with the coupling's operator by our own code. Each isotope below has VASP's error in a for the worst test with s-like spin, and for the worst with pure p or d spin, whose a comes from polarisation alone, where there was such a test. Those errors are percentages of the all-electron HSE06 value, and a positive one lies on the side away from zero. With p or d spin, much of r²SCAN's and PBEsol's difference from HSE06 in a is this error in the core's treatment, so b and the atoms' spins compare the functionals more fairly. The field gradients weren't tested in that way. Quadrupole couplings of B, Zn, Ga, Ge and In may be somewhat off. Searching 47 defects again, with three times the random moves, found a state that was over 0.1 eV lower at 5 of their 154 stable charges (3%), all in oxides.", "definitions": "Couplings are for H = S·A·I, with the state's whole spin S, and include the sign of the isotope's magnetic moment. The isotropic part a is the contact term. The axial part b is half of the dipolar principal value of largest size, so an axial tensor has a + 2b along its axis and a − b across it. At g = 2, 28.0 MHz splits a line by 1 mT. Vzz is the electric field gradient's principal value of largest size, and η is |Vxx − Vyy|/|Vzz|. In the methods other than HSE06, b and Vzz are from the principal values whose axes lie nearest to HSE06's. An atom's spin is the net spin, in electrons, of all the space that is nearer to it than to any other atom, so a vacancy's is shared among its neighbours. The parts by angular momentum are those within its PAW sphere, which misses much of a diffuse orbital and can take in some of a neighbour's. Places are in Å from the defect's middle. They and the axes are in the Cartesian frame of the primitive cell below. A small v is a vacancy.", "notes": ["In PBEsol on the mesh a level is partly filled, or a filled one lies above an empty one, so there the state isn't a gapped ground state at this spin.", "Spin lies in the d shell of Tc. Except in high-spin d⁵ and octahedral d³, the missing orbital term can change its couplings by up to a factor of three, or even their sign."], "structure_in_HSE06": {"in_words": "One Tc lies on a 4-fold site of In, with 4 P at 2.32 Å.", "atoms_as_element_x_y_z_spin": ["Tc 0.00 0.00 0.00 0.78", "P -1.34 1.35 -1.33 0.00", "P -1.34 -1.34 1.33 0.00", "P 1.33 -1.34 -1.34 0.00", "P 1.33 1.36 1.33 0.00"]}, "spin_on_all_atoms_by_element": {"HSE06": {"In": 0.15, "P": 0.07, "Tc": 0.78}, "DD-PBE0": {"In": 0.16, "P": 0.17, "Tc": 0.67}, "r²SCAN": {"In": 0.16, "P": 0.16, "Tc": 0.69}, "PBEsol": {"In": 0.17, "P": 0.27, "Tc": 0.56}, "PBEsol on the mesh": {"In": 0.17, "P": 0.27, "Tc": 0.56}}, "isotopes": {"⁹⁹Tc": {"I": "9/2", "γ/2π_MHz/T": 9.629, "Q_barn": -0.129, "natural_abundance_percent": 0.0, "tests_on_radicals": {"with pure d spin": {"all_electron_a_in_HSE06_MHz": -621, "VASP's_error_percent": {"HSE06": 1, "r²SCAN": 2, "PBEsol": 0}}}}, "¹¹⁵In": {"I": "9/2", "γ/2π_MHz/T": 9.386, "Q_barn": 0.77, "natural_abundance_percent": 95.71, "tests_on_radicals": {"with s-like spin": {"all_electron_a_in_HSE06_MHz": 3007, "VASP's_error_percent": {"HSE06": -1, "r²SCAN": 1, "PBEsol": 4}}, "with pure p spin": {"all_electron_a_in_HSE06_MHz": -489, "VASP's_error_percent": {"HSE06": 8, "r²SCAN": 53, "PBEsol": 2}}, "VASP's_error_in_b_in_HSE06_percent": 2}}, "³¹P": {"I": "1/2", "γ/2π_MHz/T": 17.251, "natural_abundance_percent": 100.0, "tests_on_radicals": {"with s-like spin": {"all_electron_a_in_HSE06_MHz": 1159, "VASP's_error_percent": {"HSE06": 2, "r²SCAN": -4, "PBEsol": 3}}, "with pure p spin": {"all_electron_a_in_HSE06_MHz": 131, "VASP's_error_percent": {"HSE06": 14, "r²SCAN": -21, "PBEsol": 31}}, "VASP's_error_in_b_in_HSE06_percent": -1}}}, "about_the_shells": "No symmetry was imposed on the runs. The approximate point group has those of the crystal's operations that keep the nearby atoms within 0.07 Å (0.2 Å in a flexible network, if its bonds match), and the main spins and their couplings within 15%, in HSE06 or on a mesh if one was run. Spins and tensors are averaged over it, since the supercell and its k-point often have less symmetry than the defect. Where they split like nuclei by more than that, the group found is too low. A shell is the nuclei of one element that lie about as far from the defect's middle and whose principal values match within about 5% of the largest, by symmetry or by chance. Its values are their mean, and its place, neighbours and axis are those of one of them. Only the defect's own atoms, those with the most spin and the most strongly coupled are given, and none that lies nearly as close to the defect's image in the next cell. The values are for one frozen structure, whose spin can be gathered on fewer atoms than ESR finds. A real centre that hops or tunnels between like distortions shows their average, and one on another of the host's sites may differ.", "approximate_point_group": "D2d", "shells": [{"nucleus": "⁹⁹Tc", "count": 1, "role": "the defect's own and the one with the most spin in HSE06", "place_Å": "0.00 0.00 0.00", "neighbours": "4 P at 2.32 Å", "spin_on_each_atom": {"HSE06": 0.779, "DD-PBE0": 0.674, "r²SCAN": 0.688, "PBEsol": 0.556, "PBEsol on the mesh": 0.558}, "spin_in_its_sphere_in_HSE06": {"s": 0.005, "p": -0.001, "d": 0.677}, "isotropic_a_MHz": {"HSE06": -175, "DD-PBE0": -142, "r²SCAN": -128, "PBEsol": -88.1, "PBEsol on the mesh": -88.0}, "core's_part_of_a_in_HSE06_MHz": -62.8, "axial_b_MHz": {"HSE06": 93.1, "DD-PBE0": 84.0, "r²SCAN": 73.6, "PBEsol": 57.1, "PBEsol on the mesh": 59.2}, "principal_values_in_HSE06_MHz": [-269, -269, 10.6], "axis_of_b_in_HSE06": "0.00 1.00 0.00", "quadrupole_coupling_eQVzz/h_MHz": {"HSE06": -34.3, "DD-PBE0": -30.7, "r²SCAN": -28.8, "PBEsol": -20.1, "PBEsol on the mesh": -21.1}, "η_in_HSE06": 0.0}, {"nucleus": "¹¹⁵In", "count": 4, "place_Å": "2.93 0.03 -2.94", "from_the_nearest_atom_with_the_most_spin_Å": 4.15, "neighbours": "4 P at 2.54 to 2.64 Å", "spin_on_each_atom": {"HSE06": 0.024, "DD-PBE0": 0.024, "r²SCAN": 0.025, "PBEsol": 0.022, "PBEsol on the mesh": 0.022}, "spin_in_its_sphere_in_HSE06": {"s": 0.006, "p": 0.022, "d": 0.002}, "isotropic_a_MHz": {"HSE06": 119, "DD-PBE0": 124, "r²SCAN": 129, "PBEsol": 121, "PBEsol on the mesh": 123}, "axial_b_MHz": {"HSE06": 13.0, "DD-PBE0": 13.5, "r²SCAN": 14.0, "PBEsol": 11.6, "PBEsol on the mesh": 11.8}, "principal_values_in_HSE06_MHz": [145, 106, 106], "axis_of_b_in_HSE06": "-0.59 -0.55 0.59"}, {"nucleus": "³¹P", "count": 4, "place_Å": "-1.34 -1.34 1.33", "from_the_nearest_atom_with_the_most_spin_Å": 2.32, "neighbours": "1 Tc at 2.32 Å and 3 In at 2.62 to 2.64 Å", "spin_on_each_atom": {"HSE06": -0.001, "DD-PBE0": 0.012, "r²SCAN": 0.009, "PBEsol": 0.023, "PBEsol on the mesh": 0.023}, "spin_in_its_sphere_in_HSE06": {"s": -0.002, "p": -0.012, "d": 0.005}, "isotropic_a_MHz": {"HSE06": -40.7, "DD-PBE0": -29.7, "r²SCAN": -26.3, "PBEsol": -19.4, "PBEsol on the mesh": -19.9}, "axial_b_MHz": {"HSE06": -8.18, "DD-PBE0": -7.01, "r²SCAN": -6.78, "PBEsol": -5.96, "PBEsol on the mesh": -5.97}, "principal_values_in_HSE06_MHz": [-57.0, -38.9, -26.0], "axis_of_b_in_HSE06": "0.56 0.61 -0.56"}, {"nucleus": "¹¹⁵In", "count": 8, "place_Å": "-0.03 -2.92 -2.94", "from_the_nearest_atom_with_the_most_spin_Å": 4.14, "neighbours": "4 P at 2.55 to 2.62 Å", "spin_on_each_atom": {"HSE06": 0.004, "DD-PBE0": 0.005, "r²SCAN": 0.005, "PBEsol": 0.006, "PBEsol on the mesh": 0.006}, "spin_in_its_sphere_in_HSE06": {"s": 0.001, "p": 0.004}, "isotropic_a_MHz": {"HSE06": 17.0, "DD-PBE0": 15.9, "r²SCAN": 11.4, "PBEsol": 26.6, "PBEsol on the mesh": 25.4}, "axial_b_MHz": {"HSE06": 2.41, "DD-PBE0": 2.61, "r²SCAN": 2.7, "PBEsol": 3.32, "PBEsol on the mesh": 3.22}, "principal_values_in_HSE06_MHz": [21.8, 15.0, 14.2], "axis_of_b_in_HSE06": "0.49 0.47 0.73"}, {"nucleus": "³¹P", "count": 4, "place_Å": "-1.48 4.44 1.47", "from_the_nearest_atom_with_the_most_spin_Å": 4.9, "neighbours": "4 In at 2.55 to 2.56 Å", "spin_on_each_atom": {"HSE06": 0.005, "DD-PBE0": 0.007, "r²SCAN": 0.008, "PBEsol": 0.01, "PBEsol on the mesh": 0.01}, "spin_in_its_sphere_in_HSE06": {"s": 0.001, "p": 0.003}, "isotropic_a_MHz": {"HSE06": 13.3, "DD-PBE0": 14.1, "r²SCAN": 15.9, "PBEsol": 13.7, "PBEsol on the mesh": 13.8}, "axial_b_MHz": {"HSE06": 2.23, "DD-PBE0": 3.08, "r²SCAN": 3.0, "PBEsol": 3.61, "PBEsol on the mesh": 3.65}, "principal_values_in_HSE06_MHz": [17.7, 11.1, 11.0], "axis_of_b_in_HSE06": "-0.21 0.96 0.21"}, {"nucleus": "¹¹⁵In", "count": 4, "place_Å": "-2.96 -5.90 -2.96", "from_the_nearest_atom_with_the_most_spin_Å": 7.24, "neighbours": "4 P at 2.55 to 2.57 Å", "spin_on_each_atom": {"HSE06": 0.002, "DD-PBE0": 0.002, "r²SCAN": 0.002, "PBEsol": 0.002, "PBEsol on the mesh": 0.002}, "spin_in_its_sphere_in_HSE06": {"p": 0.001}, "isotropic_a_MHz": {"HSE06": 10.4, "DD-PBE0": 11.3, "r²SCAN": 11.0, "PBEsol": 10.7, "PBEsol on the mesh": 10.8}, "axial_b_MHz": {"HSE06": 0.9, "DD-PBE0": 1.18, "r²SCAN": 1.15, "PBEsol": 1.29, "PBEsol on the mesh": 1.32}, "principal_values_in_HSE06_MHz": [12.2, 9.53, 9.4], "axis_of_b_in_HSE06": "0.58 0.56 0.58"}, {"nucleus": "³¹P", "count": 4, "place_Å": "4.39 -1.47 -4.40", "from_the_nearest_atom_with_the_most_spin_Å": 6.39, "neighbours": "4 In at 2.56 to 2.58 Å", "spin_on_each_atom": {"HSE06": 0.005, "DD-PBE0": 0.006, "r²SCAN": 0.007, "PBEsol": 0.007, "PBEsol on the mesh": 0.007}, "spin_in_its_sphere_in_HSE06": {"p": 0.003}, "isotropic_a_MHz": {"HSE06": 4.73, "DD-PBE0": 5.33, "r²SCAN": 7.08, "PBEsol": 6.03, "PBEsol on the mesh": 5.99}, "axial_b_MHz": {"HSE06": 1.78, "DD-PBE0": 2.24, "r²SCAN": 2.38, "PBEsol": 2.38, "PBEsol on the mesh": 2.4}, "principal_values_in_HSE06_MHz": [8.3, 3.12, 2.78], "axis_of_b_in_HSE06": "-0.70 0.14 0.70"}, {"nucleus": "³¹P", "count": 8, "place_Å": "-1.48 -1.47 -4.44", "from_the_nearest_atom_with_the_most_spin_Å": 4.91, "neighbours": "4 In at 2.54 to 2.57 Å", "spin_on_each_atom": {"HSE06": 0.004, "DD-PBE0": 0.005, "r²SCAN": 0.005, "PBEsol": 0.005, "PBEsol on the mesh": 0.005}, "spin_in_its_sphere_in_HSE06": {"p": 0.002}, "isotropic_a_MHz": {"HSE06": 2.52, "DD-PBE0": 2.41, "r²SCAN": 3.2, "PBEsol": 3.47, "PBEsol on the mesh": 3.41}, "axial_b_MHz": {"HSE06": 1.58, "DD-PBE0": 1.84, "r²SCAN": 1.82, "PBEsol": 1.73, "PBEsol on the mesh": 1.75}, "principal_values_in_HSE06_MHz": [5.69, 1.09, 0.78], "axis_of_b_in_HSE06": "-0.40 0.69 0.60"}], "agreement_between_methods": {"about": "Each is against HSE06. The overlap is 1 − Σ|s − s′|/Σ(|s| + |s′|) over all atoms, and is 1 where their spins are the same. The counts and the mean are over the shells above that have a principal value of 5 MHz or more in HSE06, and the mean is of the changes' sizes, in the principal value whose axis lies nearest to that of HSE06's largest.", "DD-PBE0": {"overlap_of_the_atoms'_spins": 0.9, "shells_with_the_same_sign_of_a": "8 of 8", "same_strongest_shell": true, "mean_change_in_the_largest_principal_value_percent": 12}, "r²SCAN": {"overlap_of_the_atoms'_spins": 0.91, "shells_with_the_same_sign_of_a": "8 of 8", "same_strongest_shell": true, "mean_change_in_the_largest_principal_value_percent": 23}, "PBEsol": {"overlap_of_the_atoms'_spins": 0.77, "shells_with_the_same_sign_of_a": "8 of 8", "same_strongest_shell": true, "mean_change_in_the_largest_principal_value_percent": 28}}, "host_crystal": {"space_group": "F-43m", "primitive_cell_Å": ["2.9534 -2.9534 0.0000", "-2.9534 0.0000 -2.9533", "2.9534 2.9534 0.0000"], "supercell_matrix": [[-3, -6, -3], [-3, 0, 3], [-3, 0, -3]], "nearest_image_Å": 17.7}, "run_times": ["a rough start in PBEsol or PBEsol+U, an HSE06 relaxation, and the couplings in HSE06 and then in the three other methods, and in PBEsol on a mesh, in VASP (216 atoms): 59,315 s on 32 vCPUs (AMD EPYC)."]}